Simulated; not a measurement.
{"formula": "Ba4Ni3CoS8", "space_group": "Amm2", "property": "band gap", "method": {"name": "HSE06, without phonons or spin–orbit coupling", "program": "dft", "known_error": "In our tests on 44 magnetic insulators of 3d metals, HSE06 missed the measured gap, mostly an edge of absorption, by 0.7 eV on average, and was usually too wide."}, "notes": ["HSE06 can open a false gap in a magnetic chalcogenide, pnictide or intermetallic compound of V, Cr, Fe, Co or Ni that is really a metal, or make a real gap far too wide: in one of our tests three times the measured one.", "The remaining notes are on the crystal's structure and ground state.", "Without a U, r²SCAN can turn an insulating sulfide or selenide with moments into a metal, as r²SCAN did GaV₄S₈ in our tests, though most such metals had no gap in HSE06 either.", "r²SCAN can give a metal moments that are too large, or that the real one lacks, and can choose the wrong order."], "caution": "The crystal's structure or ground state is in some doubt; see the notes after the results.", "values": {"band_gap_eV": 1.01, "gap_type": null, "least_direct_gap_eV": null}, "structure": {"cell": {"a": 4.514, "b": 9.005, "c": 17.783}, "sites": [["Ba", "2a", 0, 0, 0], ["Ba", "2a", 0, 0, 0.4985], ["Ba", "4e", 0.5, 0.247, 0.1957], ["Ni", "2a", 0, 0, 0.3066], ["Ni", "4e", 0.5, 0.2508, 0.89], ["Co", "2a", 0, 0, 0.8038], ["S", "2a", 0, 0, 0.1769], ["S", "2a", 0, 0, 0.6762], ["S", "2b", 0.5, 0, 0.3479], ["S", "2b", 0.5, 0, 0.8489], ["S", "4d", 0, 0.2492, 0.8488], ["S", "4e", 0.5, 0.2497, 0.5195]], "relaxed_in": "r²SCAN", "starting_structure": "a calculated one from the Alexandria database"}, "ground_state": {"method": "r²SCAN", "program": "dft", "energy_above_hull_meV_per_atom": 29, "band_gap_eV": 0.0, "magnetic_order": "antiferromagnetic"}, "notes_on_the_results": {"notes": ["Whether the gap is direct is left open, since the calculated cell, of 32 atoms, is nearly 4 copies of a smaller one, whose bands it folds together.", "The structure was relaxed as a metal's, since r²SCAN leaves it no gap.", "The remaining notes are on the crystal's structure and ground state.", "In its magnetic order, a distortion strains the crystal by up to 0.3% and shifts atoms by up to 0.02 Å, which is averaged out in the structure that is given."]}, "run_times": {"this_property": ["HSE06 single point with band energies (32 atoms, 20 k-points, bands at 11 k-points, spin-polarised): 3.6 min on 32 vCPUs (AMD EPYC)."]}}